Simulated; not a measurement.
{"formula": "LaPd5", "space_group": "P6/mmm", "property": "shifts of the vibrations at Γ with pressure", "method": {"name": "harmonic modes at Γ, from force constants by perturbation theory in r²SCAN, in cells with 2% less and more volume, with the shape and atoms relaxed", "program": "The DFT code, with our own scripts for the modes and their slopes", "known_error": "In our only test on a metal, Sb, the slope was nearly twice the measured one, while in 14 insulators without moments, half of 62 measured slopes, all under 10 cm⁻¹ per GPa, were met within 0.4."}, "notes": ["A Grüneisen parameter is −d ln ν/d ln V, and a slope is that times the frequency over the bulk modulus, both at zero pressure and 0 K.", "Under 50 cm⁻¹ neither a Grüneisen parameter nor a slope counts as a value, since a small error in the forces can change them much.", "In our tests, two codes' Grüneisen parameters differed by up to 0.15 for lines above 170 cm⁻¹, and mostly by up to 0.4 for those from 90 to 150, and none under 90 was compared. For a line near 90 cm⁻¹ that pressure softens fast, they were −5.9 and −4.4.", "In our tests on 20 non-magnetic metals in r²SCAN, 1.5 times the k-points along each axis changed the highest line's Grüneisen parameter by 3% or less in 18, and by 10 and 14% in the other two.", "The k-points can move a metal's low modes far: in our tests a denser mesh raised one by half in one metal, and made a large imaginary one real in another."], "caution": "Some of these results are doubtful; see the notes after them.", "structure": {"cell": {"a": 5.346, "c": 4.465}, "sites": [["La", "1a", 0, 0, 0], ["Pd", "2c", "1/3", "2/3", 0], ["Pd", "3g", 0.5, 0, 0.5]], "relaxed_in": "r²SCAN", "starting_structure": "a measured one from the Crystallography Open Database"}, "values": {"highest_mode_slope_cm-1_per_GPa": 4.4, "highest_mode_gruneisen_parameter": 2.32, "least_gruneisen_parameter_of_modes_from_50_cm-1": 2.0, "modes": [{"frequency_cm-1": 34, "symmetry": "B1u", "allowed_in": "neither Raman nor infrared", "gruneisen_parameter": null, "slope_cm-1_per_GPa": null, "kinetic_energy_and_motion": "Pd 100%"}, {"frequency_cm-1": 37, "symmetry": "A2u", "allowed_in": "infrared", "gruneisen_parameter": null, "slope_cm-1_per_GPa": null, "kinetic_energy_and_motion": "La 79%, Pd 21%"}, {"frequency_cm-1": 78, "symmetry": "E1u", "allowed_in": "infrared", "gruneisen_parameter": 2.8, "slope_cm-1_per_GPa": 1.6, "kinetic_energy_and_motion": "Pd 66%, La 34%"}, {"frequency_cm-1": 102, "symmetry": "E2g", "allowed_in": "Raman", "gruneisen_parameter": 3.2, "slope_cm-1_per_GPa": 2.3, "kinetic_energy_and_motion": "Pd 100%"}, {"frequency_cm-1": 107, "symmetry": "E1u", "allowed_in": "infrared", "gruneisen_parameter": 2.6, "slope_cm-1_per_GPa": 2.0, "kinetic_energy_and_motion": "Pd 55%, La 45%"}, {"frequency_cm-1": 150, "symmetry": "E2u", "allowed_in": "neither Raman nor infrared", "gruneisen_parameter": 2.0, "slope_cm-1_per_GPa": 2.2, "kinetic_energy_and_motion": "Pd 100%"}, {"frequency_cm-1": 177, "symmetry": "B1g", "allowed_in": "neither Raman nor infrared", "gruneisen_parameter": 2.19, "slope_cm-1_per_GPa": 2.8, "kinetic_energy_and_motion": "Pd 100%"}, {"frequency_cm-1": 195, "symmetry": "E1u", "allowed_in": "infrared", "gruneisen_parameter": 2.28, "slope_cm-1_per_GPa": 3.2, "kinetic_energy_and_motion": "Pd 100%"}, {"frequency_cm-1": 232, "symmetry": "A2u", "allowed_in": "infrared", "gruneisen_parameter": 2.26, "slope_cm-1_per_GPa": 3.8, "kinetic_energy_and_motion": "Pd 100%"}, {"frequency_cm-1": 264, "symmetry": "B2u", "allowed_in": "neither Raman nor infrared", "gruneisen_parameter": 2.32, "slope_cm-1_per_GPa": 4.4, "kinetic_energy_and_motion": "Pd 100%"}], "bulk_modulus_GPa": 139, "percent_change_of_axes_for_1_percent_of_volume": {"a": 0.35, "c": 0.3}}, "ground_state": {"method": "r²SCAN", "program": "dft", "energy_above_hull_meV_per_atom": 0, "magnetic_order": "none"}, "notes_on_the_results": {"notes": ["If it's really a metal, free electrons largely hide the infrared lines.", "In its harmonic spectrum, by frozen waves, a mode at Γ or on the zone's boundary is too soft, beside the calculation's noise, to be sure of its frequency or that it's real."]}, "run_times": {"this_property": ["r²SCAN relaxation in a fixed cell, 5 runs (6 atoms, 891 k-points, 1 step): 10 to 12 s each on 4 vCPUs (AMD EPYC), summing to 55 s.", "r²SCAN DFPT Γ-point phonons with their ground state, 3 runs (6 atoms, 891 k-points): 5.3 to 5.7 min each on 16 vCPUs (AMD EPYC), summing to 17 min.", "Together these used 4.5 vCPU-hours."]}}